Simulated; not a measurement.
{"formula": "Ba4Ir6O19", "space_group": "I23", "property": "a calculation that gave no result", "of": {"calculation": "the electrons' response", "settings": {"functional": "hse06"}}, "method": {"name": "the electrons' response in HSE06, for the crystal as relaxed in r²SCAN", "program": "dft"}, "notes": ["The remaining notes are on the crystal's structure and ground state.", "Without a U, r²SCAN can turn an insulating oxide or halide with moments into a metal.", "The magnetic orders were compared without spin–orbit coupling, which is strong on Ir, and can change which is lowest.", "r²SCAN can give a metal moments that are too large, or that the real one lacks, and can choose the wrong order."], "caution": "The crystal's structure or ground state is in some doubt; see the notes after the results.", "structure": {"cell": {"a": 9.435}, "sites": [["Ba", "8c", 0.1544, 0.1544, 0.1544], ["Ir", "12e", 0.1597, 0.5, 0], ["O", "2a", 0, 0, 0], ["O", "12d", 0.3634, 0, 0], ["O", "24f", 0.0093, 0.2962, 0.6533]], "relaxed_in": "r²SCAN", "starting_structure": "a guess, made by putting other elements into another crystal's structure, and relaxing or resizing it with learned potentials"}, "ground_state": {"method": "r²SCAN", "program": "dft", "energy_above_hull_meV_per_atom": 0, "magnetic_order": "antiferromagnetic"}, "notes_on_the_results": {"notes": ["It was stopped before it finished.", "The remaining notes are on the crystal's structure and ground state.", "By the formula's charges, its Ir has four 5d electrons, and in an octahedron spin–orbit coupling usually leaves such an ion with no moment (J = 0). So the real crystal may well have no moments on Ir, and no order of them. In our tests K₂OsBr₆ and Ba₂YIrO₆ kept their moments even with the coupling, though both are really non-magnetic (Warzanowski et al., doi:10.1103/PhysRevB.108.125120, 2023; and Hammerath et al., arXiv:1707.06027, 2017).", "Spin–orbit coupling takes the ground state's largest spin moment from 0.44 to 0.22 μB."]}, "run_times": {"this_calculation": ["HSE06 single point (58 atoms, 16 k-points, spin-polarised): 9.0 min on 16 vCPUs (AMD EPYC).", "HSE06 DFPT permittivity and Born charges with their ground state, unfinished (58 atoms, 16 k-points, spin-polarised): 15 h on 32 vCPUs (AMD EPYC).", "Together these used 482 vCPU-hours."]}}